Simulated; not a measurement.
{"formula": "Sr2ZnSbAs", "space_group": "P2_1/m", "property": "Mössbauer parameters", "of": {"nucleus": "121Sb"}, "method": {"name": "r²SCAN+rVV10", "program": "dft", "known_error": "In our tests its isomer shifts missed 16 measured ones by 0.5 mm/s on average, and its quadrupole couplings missed 83 measured ones of various elements, three of them Sb's, by 10% in the median."}, "notes": ["The parameters are for atoms at rest. Velocities are for the γ ray of 37.13 keV. The coupling is eQVzz, for the ground level's tabulated quadrupole moment Q of −543 mb (Stone, IAEA, INDC(NDS)-0833, 2021).", "The isomer shift is against InSb, from the density at the nucleus by a straight line that is fitted to the measured shifts of 16 sites. In our tests that line put InSb itself at +0.47 mm/s, and not at zero. How well it ranks similar crystals hasn't been tested.", "Spin–orbit coupling is left out, which can move the gradients at and beside Sb. In our tests it moved some heavy elements' by next to nothing, and Bi's in Bi₂Se₃ by over half.", "The remaining notes are on the crystal's structure and ground state.", "Without spin–orbit coupling, a narrow gap in r²SCAN+rVV10 of a compound of Sb, Te, Hg or Tl can be too wide as well as too narrow."], "values": {"sites": {"Sb": {"isomer_shift_mm_per_s": 1.07, "quadrupole_coupling_mm_per_s": -3.39, "Vzz_1e21_V_per_m2": 7.73, "asymmetry": 0.69, "Vzz_axis": "along b"}}}, "structure": {"cell": {"a": 7.617, "b": 4.459, "c": 9.41, "beta": 106.49}, "sites": [["Sr", "2e", 0.1884, 0.25, 0.3991], ["Sr", "2e", 0.2304, 0.25, 0.9683], ["Zn", "2e", 0.5075, 0.25, 0.7343], ["Sb", "2e", 0.6929, 0.25, 0.3028], ["As", "2e", 0.8269, 0.25, 0.8234]], "relaxed_in": "r²SCAN+rVV10", "starting_structure": "a calculated one from the Alexandria database"}, "ground_state": {"method": "r²SCAN+rVV10", "program": "dft", "energy_above_hull_meV_per_atom": 41, "magnetic_order": "none"}, "notes_on_the_results": {"notes": ["By Löwdin's projections, Sb's valence shell holds 1.60 s and 4.21 p electrons, of which the p orbital along the axis of Vzz holds 1.36 electrons, and the two across it 1.42 each on average. These counts move charge from anions to cations, so they compare only between sites with like neighbours, and to about 0.03 electron. In our tests an imbalance of under 0.2 electron followed the gradient poorly. In a few test crystals an s electron was worth about −19 mm/s of shift, and a p electron +1."]}, "run_times": {"this_property": ["r²SCAN+rVV10 single point with electric field gradients (10 atoms, 120 k-points): 30 s on 4 vCPUs (AMD EPYC).", "r²SCAN+rVV10 single point (10 atoms, 120 k-points): 32 s on 4 vCPUs (AMD EPYC).", "Together these used 4.1 vCPU-minutes."]}}